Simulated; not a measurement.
{"formula": "NbVCAs", "space_group": "P-3m1", "property": "relaxed structure and formation energy", "method": {"name": "r²SCAN", "program": "dft", "known_error": "On compounds other than oxides and halides in our tests, it missed measured formation enthalpies by 0.06 eV per atom and volumes by 1.6% on average. Its competing phases and elements may have used any of our builds. Put on one zero, their energies agreed within 0.13 meV per atom in nine of ten, but about one magnetic run in fifty ended in another state."}, "notes": ["A learned potential took the relaxation's first steps, and DFT finished it. No distortion of lower symmetry was looked for, except any that an order of spins or orbitals brings, so the crystal may be unstable against one.", "The hull is built from a list of measured and predicted phases of these elements, in the same method. Most of those were relaxed by a learned potential and then loosely by DFT, which in a few left the potential's cell as it was.", "In our tests the cohesive energies of 22 transition metals missed by 0.4 eV per atom on average, and a compound carries its elements' errors in proportion.", "The states at the Fermi level are averaged over about 0.1 eV.", "A label such as C1 counts that element's sites, in the structure's order.", "The formation energy is relative to bcc Nb, bcc V, graphite and black As (not its usual form).", "Our list of phases has no other structure of this formula, so none was compared."], "values": {"formation_energy_eV_per_atom": -0.655, "energy_above_hull_meV_per_atom": 52, "cohesive_energy_eV_per_atom": 6.05, "band_gap_eV": 0.0, "states_at_fermi_level_per_eV_per_atom": 0.46, "unenhanced_sommerfeld_coefficient_mJ_per_K2_per_mol_of_atoms": 1.08, "density_g_per_cm3": 7.32, "volume_Å3_per_atom": 13.1, "magnetic_order": "none", "dimensions_of_bonding": 3, "is_polar": false, "nearest_neighbours_Å": {"V–C": 2.11, "Nb–C": 2.2, "V–As": 2.54}, "neighbours": {"Nb": "3 C at 2.20 Å, 3 As at 2.67 Å and 9 Nb (3 at 2.99 and 6 at 3.23 Å) [NbC₃As₃ octahedron, angles 75 to 95°]", "V": "3 C at 2.11 Å, 3 As at 2.54 Å and 9 V (3 at 2.72 and 6 at 3.23 Å) [VC₃As₃ octahedron, angles 79 to 100°]", "C1": "6 Nb at 2.20 Å", "C2": "6 V at 2.11 Å", "As": "3 V at 2.54 Å and 3 Nb at 2.67 Å"}, "shortest_distances_of_other_pairs_Å": {"Nb–V": 3.63}, "lowest_mixture_of_other_formulas": [{"formula": "Nb3CAs2", "space_group": "P6_3/mmc", "share_of_atoms": 0.429, "formation_energy_eV_per_atom": -0.782, "structure_is_from": "our own calculations"}, {"formula": "V6C5", "space_group": "P3_112", "share_of_atoms": 0.393, "formation_energy_eV_per_atom": -0.662, "structure_is_from": "the Materials Project"}, {"formula": "NbAs2", "space_group": "C2/m", "share_of_atoms": 0.107, "formation_energy_eV_per_atom": -0.608, "structure_is_from": "the Materials Project"}, {"formula": "VAs", "space_group": "Cmcm", "share_of_atoms": 0.071, "formation_energy_eV_per_atom": -0.658, "structure_is_from": "the Materials Project"}], "energy_above_that_mixture_meV_per_atom": 52}, "structure": {"cell": {"a": 3.234, "c": 11.564}, "sites": [["Nb", "2d", "1/3", "2/3", 0.1008], ["V", "2d", "1/3", "2/3", 0.4147], ["C", "1a", 0, 0, 0], ["C", "1b", 0, 0, 0.5], ["As", "2d", "1/3", "2/3", 0.7346]], "relaxed_in": "r²SCAN", "before_relaxation": {"source": "a calculated one from the Open Quantum Materials Database", "space_group": "P-3m1", "cell": {"a": 3.234, "c": 11.7}, "sites": [["Nb", "2d", "1/3", "2/3", 0.1012], ["V", "2d", "1/3", "2/3", 0.4159], ["C", "1a", 0, 0, 0], ["C", "1b", 0, 0, 0.5], ["As", "2d", "1/3", "2/3", 0.7331]]}}, "notes_on_the_results": {"notes": ["Through its 3 C and 3 As, Nb shares a face with 1 V, edges with 9 Nb, and corners with 3 Nb (Nb–C–Nb 180°) and 6 V. Through its 3 C and 3 As, V shares a face with 1 Nb, edges with 9 V, and corners with 6 Nb and 3 V (V–C–V 180°).", "No lower state came from starting with parallel or opposed spins."]}, "run_times": {"relaxation_and_ground_state": ["The learned potential PET-OMat, first guess at the structure, which DFT may not use (8 atoms): 7 s on 4 vCPUs (AMD EPYC).", "r²SCAN single point, 10 runs (8 atoms): from 6 s (98 k-points, spin-polarised) to 16 s (972 k-points) on 4 vCPUs (Intel Xeon), summing to 93 s.", "r²SCAN single point, 3 runs (16 atoms, spin-polarised, light settings): from 11 s (225 k-points) to 29 s (288 k-points) on 16 vCPUs (Intel Xeon), summing to 61 s.", "r²SCAN relaxation (8 atoms, 450 k-points, 6 steps): 5 s on 16 vCPUs (Intel Xeon).", "r²SCAN single point with band energies (8 atoms, 576 k-points, bands at 230 k-points): 4 s on 16 vCPUs (AMD EPYC).", "Together these used 25 vCPU-minutes."]}}